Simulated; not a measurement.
{"formula": "Mg2Cd2TeSe3", "space_group": "C2", "property": "point defect", "of": {"defect": "In on Cd's site"}, "method": {"name": "r²SCAN+rVV10 supercell at one k-point, searched from several starting structures in PBEsol, corrected for its size, and set against HSE06's band edges", "program": "VASP 6.6.1, with our DFT code for the band edges and the permittivity, and pydefect 0.10.1 for the correction", "known_error": "Twenty donors' levels were 0.15 eV from measured ones on average, but the seven deeper than 0.1 eV were 0.4 off and the worst 1.4; formation energies were 0.5 eV off for Schottky and Frenkel pairs, nearly all in halides, and a like calculation of neutral oxygen vacancies was 0.8 eV off."}, "notes": ["Charges from +1 to −1 were calculated, in a supercell of 48 atoms whose images lie 11.5 Å apart. There, at one mean-value k-point, away from Γ, VASP relaxed twelve defect structures with PBEsol, and then, with r²SCAN+rVV10, the best at each charge that the defect held. A relaxation stops, often at its first step in the second functional, once it is predicted to gain under 4 meV more in the first or 8 meV in the second, and that gain is counted. One that runs out of steps may have up to 50 meV left. The size correction (after Kumagai and Oba) uses a static permittivity of 8.2 to 8.3 by axis.", "Only the nearest neighbours are listed, so longer bonds may be left out.", "The remaining notes are on the crystal's structure and ground state.", "The gap in r²SCAN+rVV10 is typically 20 to 30% too narrow, by our tests.", "With spin–orbit coupling a gap in r²SCAN+rVV10 is usually too narrow, so it needn't be nearer the real one than the gap without."], "caution": "Some of these results are doubtful; see the notes after them.", "structure": {"cell": {"a": 13.672, "b": 6.128, "c": 6.129, "beta": 116.44}, "sites": [["Mg", "4c", 0.132, 0, 0.3975], ["Cd", "4c", 0.128, 0.4753, 0.8691], ["Te", "2a", 0, 0.7496, 0], ["Se", "2b", 0, 0.2245, 0.5], ["Se", "4c", 0.25, 0.2359, 0.2595]], "relaxed_in": "r²SCAN+rVV10", "starting_structure": "a calculated one from the Open Quantum Materials Database"}, "values": {"host_band_gap_eV": 2.38, "stable_charges": [1, 0], "further_charges_may_be_stable": true, "transition_levels": [{"charges": "+1/0", "above_valence_band_eV": null, "below_conduction_band_eV": null}], "formation_energy_with_fermi_level_at_valence_band_top_eV": {"+1": -1.32, "0": null, "-1": 3.21}, "formation_energy_with_fermi_level_in_mid_gap_eV": -0.13, "growth_for_these_energies": {"favours_the_defect": "most", "chemical_potentials_from_elements_at_0_K_eV": {"In": 0.0, "Cd": -0.14}, "in_equilibrium_with": ["the phases into which the crystal would decompose, in its place", "solid CdSe from the Materials Project", "solid InSe from the Materials Project"]}, "unpaired_electrons": {"+1": 0, "0": 1}}, "ground_state": {"method": "r²SCAN+rVV10", "program": "our DFT code", "energy_above_hull_meV_per_atom": 49, "magnetic_order": "none"}, "notes_on_the_results": {"notes": ["Aligned by the mean electrostatic potential, HSE06's valence-band top lies 0.28 eV below r²SCAN+rVV10's, and its conduction-band bottom 0.14 eV above r²SCAN+rVV10's, whose gap is 1.96 eV with the supercell's settings. These values leave out spin–orbit coupling, which narrows the ground state's gap by 0.15 eV. Unless it is said below, a deep level stays put while those edges move, so its depth changes by that edge's shift.", "It isn't known whether the defect can turn negative.", "At a charge of +1, it has 3 Se at 2.61 Å and 1 Te at 2.74 Å, where Cd had 3 Se at 2.66 Å and 1 Te at 2.79 Å. At a charge of 0 the defect has the localised electron. 37% of its orbital is on one In, with 43% in all on three Se and 7% on one Te nearby. The In's 3 bonds to Se, of 2.61 Å, lengthen by 0.18 Å, and its bond to Te, of 2.74 Å, lengthens by 0.21 Å. The In moves 0.25 Å relative to those neighbours.", "At a charge of −1 it or the atoms near it can rearrange, but the best such structure that was found misses being stable by 0.14 eV where it comes nearest: it has 3 Se at 2.92 Å, 1 Mg at 3.21 Å, 1 Te at 3.21 Å and 1 Cd at 3.54 Å, where Cd had 3 Se at 2.66 Å and 1 Te at 2.79 Å, and lies 0.9 Å off the site.", "These energies put the crystal 49 meV per atom above its competing phases of other formulas, so it is taken as level with them, which narrows the chemical potentials' range or fixes them.", "The following capture's numbers are only for information, and aren't settled, since the energy of one of its two charges isn't. At a charge of 0 the defect can capture a hole from the valence-band top, which frees 2.01 eV. The atoms then move, by 5.8 amu^½ Å in mass-weighted distance, and give 0.69 eV to phonons, so the emission peaks at 1.32 eV. Of that relaxation, 0.10 eV is the correction for the cell's size, mostly for the ions' polarisation beyond it. The motion and its forces are only those within the cell. By the forces that set off that motion, the phonons' mean energy is 19 meV, and so the Huang–Rhys factor is 36. That makes the band 0.27 eV wide at half its height in the cold, and 0.45 eV at 300 K. The two states' parabolas cross 0.63 eV up, which is the classical barrier to capture without light. Any error in HSE06's gap passes into these energies.", "At a charge of 0 the electron is loosely trapped. In our tests such ones came out up to 1.1 eV deeper than in HSE06, so that charge's energy and levels aren't settled.", "These numbers aren't settled, and are only for information. With the Fermi level at the valence-band top, the formation energy came out at 0.68 eV at a charge of 0. A localised carrier's energy is from an orbital of the distorted cell without it, and moves with its band edge from r²SCAN to HSE06. Counted from the valence-band top, the runs put the level (+1/0) at 2.01 eV.", "With the Fermi level less than 1.32 eV above the valence-band top its energy is below zero, so it would form until it had pushed the Fermi level back."]}, "run_times": {"this_property": ["Our DFT code, r²SCAN single point, 2 runs (8 atoms): 8 s (36 k-points) and 30 s (200 k-points) on 4 vCPUs.", "Our DFT code, r²SCAN single point with band energies (8 atoms, 36 k-points, bands at 106 k-points): 9 s on 16 vCPUs (AMD EPYC).", "Our DFT code, r²SCAN single point with band energies, 2 runs (8 atoms): 8 s (75 k-points, bands at 4 k-points) and 13 s (36 k-points, bands at 5 k-points) on 4 vCPUs.", "Our DFT code, HSE06 single point (8 atoms, 48 k-points): 44 s on 16 vCPUs (AMD EPYC).", "Our DFT code, r²SCAN DFPT Γ-point phonons, permittivity and Born charges with their ground state (8 atoms, 72 k-points, 7×7×7 k-mesh for the density and further k-points of its own for the field's response): 2.6 min on 16 vCPUs (AMD EPYC).", "pydefect, finite-size charge corrections, 17 runs: 2 to 4 s each on 4 vCPUs (AMD EPYC), summing to 52 s.", "Its runs, timed or not, include those on the perfect crystal, and any on an element, but not those behind its hull of competing phases."]}}